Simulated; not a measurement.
{"property": "cleavage", "host": "WSi2", "host_structure": "C11b", "plane": "(0 0 1)", "series": ["The cleavage of C11b WSi2", "The cleavage of C11b crystals on (0 0 1)"], "definition": "The work of separation is the energy to part the crystal at a cut, per unit area, and so is the sum of the two new faces' energies. The rigid one moves the two sides apart with no atom relaxed, and the traction is its slope with the opening. The cut is the one with the lowest relaxed work that was found in the plane's own cell, and the lowest work also counts any wider cell that was searched. Griffith's toughness is the stress intensity at which a sharp mode-I crack on this plane releases the lowest work, by anisotropic elasticity in plane strain. It is given as a range over the directions of the crack's front. It leaves out lattice trapping and plastic flow, so a ductile metal's real toughness is far higher. The z axis is the plane's normal, so a slab's upper face is (0 0 1).", "method": "r²SCAN in VASP 6.6.1 (a patched build), on 12 atoms that are 15.6 Å thick, in a cell of 3.21 × 3.21 Å, with about 12.5 Å of vacuum once they're apart. The learned potential PET-MAD ranked 3 cuts of the plane's own cell, and searched the lowest for other forms, in 36 relaxations from shakes and bursts of heat. It searched 2 doubled cells and the 2×2 one likewise, for reconstructions and stepped cuts, in 1213 more. r²SCAN then relaxed the starts that are listed, and every value and structure here is DFT's. No atom was added or removed, and a reconstruction of a longer period would be missed. Proposed forms in which a layer peels off were left out, since in a metastable crystal they begin another phase. So were clean faces on which the search's heat or hard shakes had put an atom on another element's site, or sunk one metal below another, which takes diffusion. The slab's middle, with 4 of its atoms, was held as in the crystal. The rest was relaxed on 81 k-points, and the energy is on 225 k-points, with Methfessel–Paxton smearing of 0.2 eV and, where its faces differ, a dipole correction. A relaxation had that only if the slab has a gap and its two vacuum levels differ by over 1 eV. The closed cell has the same points in the plane, and its cut was opened by lengthening its third vector, with fewer points along that as it opens, which can move the curve's tail by up to 3% of the work. All values are from plane waves to 600 eV and the PAW datasets W_sv_GW and Si. Stresses were corrected for the basis's Pulay stress. Moments, parallel on each face, were tried on any d elements among the atoms that lose bonds. A magnetic state is given if it's over 4 meV lower, so where moments are just setting in, a traction can be too high by a few per cent of the peak. PBEsol, RPBE and r²SCAN+rVV10 repeated the key energies, and the traction at r²SCAN's peak, as single points on its structures, strained to their own lattices, but for r²SCAN+rVV10, which is on r²SCAN's. The other functionals had the starting moments of r²SCAN's magnetic states, and tried no others. Bader's charges are from critic2. Neighbours are listed out to 3.14 Å, or to 1.22 times the nearest one's distance if that is more, and gaps are those on the k-mesh. There is no spin–orbit coupling, zero-point motion or temperature.", "known_errors": "The main method missed its check against published measurements, most of them taken from abstracts or at second hand: Griffith's toughness was off by 64% (1.3 MPa√m) at the median of 12 measured planes of metallic crystals, and too low in 9, as plastic flow adds to the real one, and the order was right in 60% of the pairs whose measurements differ by over 30%. The plane of lowest toughness was one that is seen to cleave most readily in 36 of 47 crystals. In a sample of planes, a finer k-mesh or a thicker slab moved the work by under 1%, but by 3% where a face reconstructs deeply. Single points in a second code, our DFT code, on the same structures gave most works within 2%, and all within about 4%. With dispersion a slab still attracts its images: twice the vacuum raised such functionals' works by up to 0.013 J/m², which is 3% of a layered crystal's. A harder search of the wider cells was then added wherever a wider form competes, except in metallic elements, but such a plane may have a still lower one. The traction is that of the cut of the lowest rigid work, and on the learned potential another cut's peak is over 10% lower in 4% of planes.", "rigid_work_of_separation_J_per_m2": {"r2SCAN": 5.44, "PBEsol": 5.7, "RPBE": 4.76, "r2SCAN+rVV10": 6.01}, "relaxed_work_of_separation_J_per_m2": {"r2SCAN": 5.36, "PBEsol": 5.64, "RPBE": 4.7, "r2SCAN+rVV10": 5.93}, "agreement_on_the_lowest_work": "The methods span 1.23 J/m², or 23% of their mean size.", "peak_traction_GPa": {"r2SCAN": 37.8, "PBEsol": 38.0, "RPBE": 34.3, "r2SCAN+rVV10": 38.8}, "agreement_on_the_traction": "The methods span 4.5 GPa, or 12% of their mean size.", "opening_at_the_peak_r2SCAN_ang": 0.6, "Griffith_toughness_r2SCAN_MPa_sqrt_m": [1.7, 1.71], "stiffness_along_the_normal_r2SCAN_GPa": 586, "cut": {"bonds_broken_in_the_cell": "2 W–Si of 2.61 Å, 4 Si–Si of 2.63 Å", "outermost_atoms": "1 Si on both faces", "gap_between_its_atomic_planes_ang": 1.32, "bonds_broken_per_nm2": 58.2, "rigid_work_per_broken_bond_r2SCAN_eV": 0.58}, "perfect_crystal_r2SCAN": {"space_group": "I4/mmm (139)", "conventional_cell_to_which_the_indices_refer": {"a_ang": 3.211, "c_ang": 7.8}, "atoms": [{"element": "Si", "neighbours_ang": "1 Si at 2.576, 5 W at 2.611, 4 Si at 2.628", "bader_charge_e": -0.02}, {"element": "W", "neighbours_ang": "10 Si at 2.611", "bader_charge_e": 0.05}]}, "rigid_opening_r2SCAN": {"columns": ["opening_ang", "energy_J_per_m2", "traction_GPa"], "rows": ["0 | 0.0 | 0.01", "0.15 | 0.176 | 21.3", "0.3 | 0.587 | 32.3", "0.45 | 1.112 | 37.0", "0.6 | 1.676 | 37.8", "0.8 | 2.415 | 35.8", "1.05 | 3.251 | 30.8", "1.4 | 4.149 | 20.7", "1.9 | 4.863 | 8.86", "2.6 | 5.229 | 2.84", "3.6 | 5.384 | 0.73", "apart | 5.436 | –"]}, "starts_on_the_coarser_mesh_r2SCAN": [{"start": "the rigid cut", "work_J_per_m2": 5.36, "ended": "as the one given"}, {"start": "a shake of the best", "work_J_per_m2": 5.36}], "relaxed_slab_r2SCAN": {"work_function_eV": 4.63, "outermost_atoms_of_either_face": [{"element": "Si", "depth_ang": 0.0, "moved_outwards_ang": -0.07, "moved_sideways_ang": 0.0, "neighbours_ang": "1 Si at 2.515, 4 W at 2.593", "bader_charge_e": -0.09}, {"element": "W", "depth_ang": 1.25, "moved_outwards_ang": -0.03, "moved_sideways_ang": 0.0, "neighbours_ang": "1 Si at 2.558, 8 Si at 2.595", "bader_charge_e": 0.04}], "structure": {"cell_ang": [[3.211, 0.0, 0.0], [0.0, 3.211, 0.0], [0.0, 0.0, 26.8]], "atoms_ang": ["Si 0.000 0.000 6.318", "W 1.605 -1.605 7.570", "Si 0.000 0.000 8.833", "Si 1.605 -1.605 10.128", "W 3.211 -3.211 11.438", "Si 1.605 -1.605 12.726", "Si 3.211 -3.211 14.050", "W 4.816 -4.816 15.338", "Si 3.211 -3.211 16.648", "Si 4.816 -4.816 17.943", "W 6.421 -6.421 19.206", "Si 4.816 -4.816 20.458"]}}, "run_times": ["r²SCAN relaxation of the crystal, in VASP (3 atoms): 480 s on 16 vCPUs (AMD EPYC).", "a search of cuts and their faces on the learned potential PET-MAD (12 atoms): 92 s on 16 vCPUs (AMD EPYC).", "r²SCAN relaxation of a slab, in VASP (12 atoms): 195 s on 16 vCPUs (AMD EPYC).", "r²SCAN trial of moments, in VASP (12 atoms): 333 s on 16 vCPUs (AMD EPYC).", "r²SCAN relaxation of a slab, from a shake, in VASP (12 atoms): 746 s on 16 vCPUs (AMD EPYC).", "r²SCAN single point of the closed cell, in VASP (12 atoms): 210 s on 16 vCPUs (AMD EPYC).", "r²SCAN single point of a slab, in VASP, 2 runs (12 atoms): 213 to 764 s each on 16 vCPUs (AMD EPYC).", "r²SCAN single point of a partly opened cut, in VASP, 10 runs (12 atoms): 95 to 183 s each on 16 vCPUs (AMD EPYC, Intel Xeon).", "PBEsol relaxation of the crystal, in VASP (3 atoms): 55 s on 16 vCPUs (AMD EPYC).", "PBEsol single point of the closed cell, in VASP (12 atoms): 55 s on 16 vCPUs (AMD EPYC).", "PBEsol single point of a slab, in VASP, 2 runs (12 atoms): 63 to 90 s each on 16 vCPUs (AMD EPYC).", "PBEsol single point of a partly opened cut, in VASP (12 atoms): 60 s on 16 vCPUs (AMD EPYC).", "RPBE relaxation of the crystal, in VASP (3 atoms): 82 s on 16 vCPUs (AMD EPYC).", "RPBE single point of the closed cell, in VASP (12 atoms): 62 s on 16 vCPUs (AMD EPYC).", "RPBE single point of a slab, in VASP, 2 runs (12 atoms): 106 to 116 s each on 16 vCPUs (AMD EPYC).", "RPBE single point of a partly opened cut, in VASP (12 atoms): 61 s on 16 vCPUs (Intel Xeon).", "r²SCAN+rVV10 single point of the closed cell, in VASP (12 atoms): 139 s on 16 vCPUs (AMD EPYC).", "r²SCAN+rVV10 single point of a slab, in VASP, 2 runs (12 atoms): 206 to 226 s each on 16 vCPUs (AMD EPYC).", "r²SCAN+rVV10 single point of a partly opened cut, in VASP (12 atoms): 236 s on 16 vCPUs (AMD EPYC).", "a search of faces in a wider cell on the learned potential PET-MAD, 6 runs (24 to 48 atoms): 263 to 1,512 s each on 16 vCPUs (AMD EPYC).", "r²SCAN phonons and stiffness of the unstrained crystal, in VASP (24 atoms): 1,461 s on 32 vCPUs (AMD EPYC)."]}